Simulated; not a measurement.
{"formula": "Ag2CuAsO4", "space_group": "P1", "property": "point defect", "of": {"defect": "O vacancy", "site": ["O", "1a", 0.753, 0.3794, 0.7667]}, "method": {"name": "r²SCAN supercell at one k-point, searched from several starting structures in PBEsol, corrected for its size, and set against HSE06's band edges", "program": "VASP 6.6.1, with our DFT code for the band edges and the permittivity, and pydefect 0.10.1 for the correction", "known_error": "Seven anion vacancies' levels were 0.6 eV from measured ones on average; formation energies were 0.5 eV off for Schottky and Frenkel pairs, nearly all in halides, and a like calculation of neutral oxygen vacancies was 0.8 eV off."}, "notes": ["Charges from +2 to 0 were calculated, in a supercell of 64 atoms whose images lie 10.1 Å apart. There, at one mean-value k-point, away from Γ, VASP relaxed six defect structures with PBEsol, and then, with r²SCAN, the best at each charge that the defect held. A relaxation stops, often at its first step in the second functional, once it is predicted to gain under 4 meV more in the first or 8 meV in the second, and that gain is counted. One that runs out of steps may have up to 50 meV left. The size correction (after Kumagai and Oba) uses a static permittivity of 10.7 to 12.7 by axis. Of three sites it is on the one that is lowest at a charge of +2, by 0.05 and 0.19 eV in PBEsol. Its other charges were started only there, and on another site its levels may differ. Of the four sites that O has, only three were calculated.", "The remaining notes are on the crystal's structure and ground state.", "r²SCAN binds monovalent Cu in oxides too weakly against divalent Cu and the metal, by about 0.1 eV for each Cu atom in our test against measurement. So it makes Cu₂O unstable against CuO and Cu, though the real one is stable.", "r²SCAN puts Cu's and Ag's filled d levels too high, so such a compound's gap is typically 0.8 to 1.5 eV too narrow, and can close."], "caution": "Some of these results are doubtful; see the notes after them.", "values": {"host_band_gap_eV": 1.1, "stable_charges": [0], "further_charges_may_be_stable": true, "transition_levels": [], "formation_energy_with_fermi_level_at_valence_band_top_eV": {"0": 0.87}, "formation_energy_with_fermi_level_in_mid_gap_eV": 0.87, "growth_for_these_energies": {"favours_the_defect": "most", "chemical_potentials_from_elements_at_0_K_eV": {"O": -1.12}, "in_equilibrium_with": ["the phases into which the crystal would decompose, in its place", "elemental Ag", "solid Ag₃AsO₄ (structure by analogy)", "solid AgAsO₃ from the Materials Project"]}, "opposite_growth": {"chemical_potentials_from_elements_at_0_K_eV": {"O": -1.1}, "in_equilibrium_with": ["the phases into which the crystal would decompose, in its place", "O₂ gas at 1000 K and 1 bar"], "adds_to_formation_energy_eV": 0.02}}, "structure": {"cell": {"a": 4.998, "b": 5.058, "c": 5.294, "alpha": 63.7, "beta": 64.95, "gamma": 85.22}, "sites": [["Ag", "1a", 0, 0, 0], ["Ag", "1a", 0.1661, 0.7502, 0.5344], ["Cu", "1a", 0.3814, 0.6061, 0.9755], ["As", "1a", 0.7407, 0.3126, 0.4837], ["O", "1a", 0.0924, 0.2628, 0.2618], ["O", "1a", 0.5272, 0.9908, 0.6308], ["O", "1a", 0.6147, 0.5976, 0.2576], ["O", "1a", 0.753, 0.3794, 0.7667]], "relaxed_in": "r²SCAN", "starting_structure": "a calculated one from the Alexandria database"}, "ground_state": {"method": "r²SCAN", "program": "our DFT code", "energy_above_hull_meV_per_atom": 71, "magnetic_order": "none"}, "notes_on_the_results": {"notes": ["Aligned by the mean electrostatic potential, HSE06's valence-band top lies 0.74 eV below r²SCAN's, and its conduction-band bottom 0.04 eV above r²SCAN's, whose gap is 0.31 eV with the supercell's settings. Unless it is said below, a deep level stays put while those edges move, so its depth changes by that edge's shift.", "The defect is neutral at every Fermi level, with no level in the gap.", "At a charge of 0, its nearest As (at first 1.70 Å away) moves about 0.2 Å inwards.", "These energies put the crystal 71 meV per atom above its competing phases of other formulas, so it is taken as level with them, which narrows the chemical potentials' range or fixes them.", "No run was made at a negative charge, since the search stops where PBEsol shows no level of the defect's own for more electrons, so such a state isn't ruled out.", "At a charge of +2, the As that has lost its O may regain a fourth bond by sharing an anion from nearby. Two thirds of such vacancies relaxed to that form in our runs, but no starting structure had it, and this one may have missed it. Of eight that missed it and were repeated in a larger supercell, two reached it there, in zircon-type YVO₄ and ScVO₄, and their energies fell by 1.7 and 1.0 eV. So here the energy at +2 may be too high, and a level too low or missing.", "O₂ is taken as no richer than at 1000 K and 1 bar, and all else is at 0 K. No growth is in equilibrium with so unstable a crystal. Its own atoms' chemical potentials are on average 0.07 eV higher than those that are used, and one element's may be many times that, which would shift the formation energies, but not the levels."]}, "run_times": {"this_property": ["Our DFT code, r²SCAN single point (8 atoms, 100 k-points): 7 s on 4 vCPUs (Intel Xeon 6975P-C).", "Our DFT code, HSE06 single point with band energies (8 atoms, 150 k-points, bands at 2 k-points): 2.1 min on 16 vCPUs (AMD EPYC).", "Our DFT code, r²SCAN single point with band energies (8 atoms, 180 k-points, bands at 4 k-points): 24 s on 4 vCPUs (Intel Xeon 6975P-C).", "Our DFT code, r²SCAN DFPT Γ-point phonons, permittivity and Born charges with their ground state (8 atoms, 216 k-points, further k-points of its own for the field's response): 1.9 min on 16 vCPUs (AMD EPYC).", "pydefect, finite-size charge corrections, 5 runs: 2 to 3 s each on 4 vCPUs, summing to 11 s.", "Its runs, timed or not, include those on the perfect crystal, and any on an element, but not those behind its hull of competing phases."]}}